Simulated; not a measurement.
{"formula": "GeS2", "space_group": "Fdd2", "property": "phonon spectrum", "method": {"name": "harmonic phonons by finite displacements in r²SCAN+rVV10", "program": "The DFT code for the forces and phonopy 4.13 for the dynamical matrices, with our own scripts for the force constants, their interpolation and the sums", "known_error": "In our tests of r²SCAN on insulators without moments, the highest optical frequency at Γ, without any longitudinal shift, was typically 1.3% from the measured one (91 crystals) and the entropy at 298 K 1.2% (62), with nine in ten within about 6 and 4%, but one soft polar mode was 30% too low. Those tests had phonopy's usual interpolation, and not this one, which hasn't been tested against measurement. It's least sure for the softest sound waves, which it can make too stiff or too soft, and so for the displacements, above all in layers, chains or molecules."}, "notes": ["The force constants are from frozen waves at 5 distinct wavevectors, on a superlattice that is at least 13 Å across.", "The LO–TO splitting is from Born charges and ε∞ found by perturbation theory with r²SCAN.", "The optical frequencies at Γ are without the shift of the longitudinal modes.", "The sums over the modes are given whether or not the crystal survives to each temperature, and leave out anharmonicity and thermal expansion.", "An instability between the calculated wavevectors could be missed, as could a weak one to a uniform strain.", "The Debye temperature is that of a Debye spectrum with the same mean frequency, and can lie far from the usual one, which rests on the sound waves.", "Wavevectors q are in the reciprocal axes of the conventional cell. After ≡ comes the shortest equivalent one.", "The remaining notes are on the crystal's structure and ground state.", "The gap in r²SCAN+rVV10 is typically 20 to 30% too narrow, by our tests."], "structure": {"cell": {"a": 11.761, "b": 22.524, "c": 6.886}, "sites": [["Ge", "8a", 0, 0, 0], ["Ge", "16b", 0.1242, 0.1124, 0.2664], ["S", "16b", 0.0498, 0.4258, 0.3033], ["S", "16b", 0.0596, 0.3716, 0.8174], ["S", "16b", 0.0908, 0.2712, 0.4115]], "relaxed_in": "r²SCAN+rVV10", "starting_structure": "a calculated one from the Materials Project"}, "values": {"has_imaginary_modes": false, "highest_frequency_cm-1": 442, "optical_frequencies_at_gamma_cm-1": [37, 48, 49, 53, 74, 95, 100, 100, 100, 100, 104, 104, 118, 119, 129, 133, 133, 137, 145, 145, 163, 174, 180, 180, 183, 203, 230, 339, 345, 346, 348, 361, 366, 368, 370, 370, 373, 376, 376, 378, 388, 389, 398, 403, 404, 408, 413, 421, 423, 433, 434], "highest_longitudinal_frequency_at_gamma_cm-1": 442, "frequencies_at_zone_boundary_cm-1": {"q = (0, 1, 0)": [17, 17, 38, 38, 52, 52, 73, 73, 81, 81, 101, 101, 103, 103, 114, 114, 120, 120, 123, 123, 147, 147, 159, 159, 175, 175, 187, 187, 220, 220, 340, 340, 354, 354, 363, 363, 368, 368, 373, 373, 376, 376, 390, 390, 399, 399, 404, 404, 415, 415, 423, 423, 436, 436], "q = (1/2, 1/2, 1/2)": [27, 30, 43, 46, 53, 62, 69, 84, 90, 94, 98, 103, 105, 108, 110, 122, 123, 129, 135, 137, 144, 148, 152, 169, 170, 176, 182, 190, 202, 224, 338, 341, 344, 350, 359, 361, 364, 368, 372, 375, 377, 380, 387, 389, 396, 398, 404, 407, 410, 411, 418, 420, 426, 441], "q = (0, 0, 1) ≡ (1, 1, 0)": [36, 36, 52, 52, 57, 57, 90, 90, 94, 94, 100, 100, 103, 103, 120, 120, 134, 134, 135, 135, 144, 144, 162, 162, 170, 170, 189, 189, 212, 212, 341, 341, 342, 342, 355, 355, 365, 365, 378, 378, 381, 381, 398, 398, 405, 405, 408, 408, 409, 409, 413, 413, 423, 423], "q = (1, 0, 0)": [45, 45, 50, 50, 62, 62, 77, 77, 96, 96, 97, 97, 110, 110, 118, 118, 126, 126, 143, 143, 147, 147, 162, 162, 169, 169, 184, 184, 214, 214, 338, 338, 348, 348, 352, 352, 364, 364, 378, 378, 383, 383, 398, 398, 403, 403, 408, 408, 410, 410, 414, 414, 423, 423]}, "dispersion_cm-1": {"(ζ, 0, 0)": {"ζ = 0": [0, 0, 0, 37, 48, 49, 53, 74, 95, 100, 100, 100, 100, 104, 104, 118, 119, 129, 133, 133, 144, 145, 145, 163, 174, 180, 180, 183, 203, 230, 339, 346, 348, 352, 361, 366, 368, 370, 373, 376, 376, 377, 388, 389, 397, 403, 403, 408, 409, 413, 421, 423, 433, 437], "ζ = 1/2*": [30, 33, 41, 44, 54, 56, 76, 78, 92, 94, 98, 100, 103, 109, 111, 122, 124, 128, 132, 141, 146, 146, 152, 157, 173, 174, 179, 193, 199, 227, 340, 342, 348, 350, 356, 361, 362, 367, 376, 377, 380, 381, 393, 399, 400, 401, 402, 408, 410, 410, 419, 424, 424, 430], "ζ = 1": [45, 45, 50, 50, 62, 62, 77, 77, 96, 96, 97, 97, 110, 110, 118, 118, 126, 126, 143, 143, 147, 147, 162, 162, 169, 169, 184, 184, 214, 214, 338, 338, 348, 348, 352, 352, 364, 364, 378, 378, 383, 383, 398, 398, 403, 403, 408, 408, 410, 410, 414, 414, 423, 423]}, "(0, ζ, 0)": {"ζ = 0": [0, 0, 0, 37, 48, 49, 53, 74, 95, 100, 100, 100, 100, 104, 104, 118, 119, 129, 133, 134, 137, 145, 154, 163, 174, 180, 180, 192, 203, 230, 339, 345, 346, 351, 361, 368, 370, 370, 373, 375, 376, 376, 388, 389, 398, 398, 404, 408, 413, 413, 421, 430, 433, 434], "ζ = 1/2*": [11, 16, 33, 35, 46, 51, 56, 76, 89, 94, 98, 102, 103, 105, 106, 116, 119, 124, 125, 130, 143, 147, 155, 163, 174, 177, 182, 191, 209, 227, 339, 342, 350, 353, 362, 367, 367, 371, 373, 374, 375, 377, 389, 389, 398, 400, 402, 407, 414, 414, 421, 427, 435, 435], "ζ = 1": [17, 17, 38, 38, 52, 52, 73, 73, 81, 81, 101, 101, 103, 103, 114, 114, 120, 120, 123, 123, 147, 147, 159, 159, 175, 175, 187, 187, 220, 220, 340, 340, 354, 354, 363, 363, 368, 368, 373, 373, 376, 376, 390, 390, 399, 399, 404, 404, 415, 415, 423, 423, 436, 436]}, "(0, 0, ζ)": {"ζ = 0": [0, 0, 0, 37, 48, 49, 53, 74, 95, 100, 100, 100, 101, 104, 106, 118, 119, 129, 133, 133, 137, 145, 145, 163, 174, 180, 180, 183, 203, 230, 339, 345, 346, 348, 366, 368, 369, 370, 370, 376, 376, 377, 381, 388, 389, 398, 403, 404, 410, 413, 421, 423, 434, 442], "ζ = 1/2*": [25, 27, 42, 49, 58, 62, 77, 78, 92, 96, 96, 103, 104, 105, 121, 125, 128, 131, 134, 136, 137, 145, 145, 161, 176, 176, 183, 189, 199, 226, 339, 342, 344, 346, 360, 362, 365, 369, 373, 377, 378, 379, 386, 392, 392, 396, 403, 405, 409, 410, 423, 425, 426, 432], "ζ = 1": [36, 36, 52, 52, 57, 57, 90, 90, 94, 94, 100, 100, 103, 103, 120, 120, 134, 134, 135, 135, 144, 144, 162, 162, 170, 170, 189, 189, 212, 212, 341, 341, 342, 342, 355, 355, 365, 365, 378, 378, 381, 381, 398, 398, 405, 405, 408, 408, 409, 409, 413, 413, 423, 423]}}, "density_of_states": {"bin_width_cm-1": 25, "percent_of_modes": [1, 6, 5, 8, 11, 10, 5, 6, 3, 0, 0, 0, 0, 7, 10, 13, 12, 3]}, "mean_frequency_cm-1": 236, "mean_frequency_by_element_cm-1": {"Ge": 209, "S": 250}, "debye_temperature_of_the_mean_frequency_K": 454, "widest_gap_cm-1": 107, "branch_groups": [{"branches": 30, "range_cm-1": [0, 230], "kinetic_energy_percent": {"S": 59, "Ge": 41}}, {"branches": 24, "range_cm-1": [337, 442], "kinetic_energy_percent": {"S": 76, "Ge": 24}}], "zero_point_energy_meV_per_atom": 44.0, "vibrational_free_energy_meV_per_atom": {"50 K": 43, "100 K": 39, "200 K": 23, "298 K": -3, "600 K": -123, "1000 K": -340}, "vibrational_entropy_J_per_K_mol_atoms": {"50 K": 4.0, "100 K": 10.3, "200 K": 21.2, "298 K": 29.4, "600 K": 45.6, "1000 K": 58.0}, "isochoric_heat_capacity_J_per_K_mol_atoms": {"50 K": 6.4, "100 K": 12.2, "200 K": 19.0, "298 K": 21.8, "600 K": 24.1, "1000 K": 24.6}, "isochoric_specific_heat_at_298_K_J_per_g_K": 0.478, "mean_on_site_force_constant_N_per_m": {"Ge": 267, "S": 155}, "rms_displacement_along_one_axis_at_298_K_Å": {"Ge": 0.119, "S": 0.152}, "rms_displacement_along_one_axis_at_0_K_Å": {"Ge": 0.044, "S": 0.061}, "rms_displacement_by_axis_at_298_K_Å": {"Ge": {"a": 0.109, "b": 0.105, "c": 0.139}, "S": {"a": 0.138, "b": 0.14, "c": 0.174}}}, "measured": ["Measured on GeS2 (amorphous): Debye temperature 170 K (low-temperature limit).", "Measured on GeS2 (phase not stated): heat capacity 21.899 J/(K·mol of atoms) (298 K).", "Measured on GeS2 (phase not stated): heat capacity 15.702 cal/(mol K) (298 K).", "Measured: standard entropy 87.4 J/(mol K) (orthorhombic, 298 K)."], "ground_state": {"method": "r²SCAN+rVV10", "program": "dft", "energy_above_hull_meV_per_atom": 6, "magnetic_order": "none"}, "notes_on_the_results": {"notes": ["For the interpolation, each force constant, apart from the dipoles' part, which is summed by Ewald's method, is shared among its pair's periodic images, with weights that fall as the seventh power of their distance, and the shares are then adjusted to meet Born and Huang's conditions of rotational invariance and zero stress. That leaves the modes at the superlattice's own wavevectors as they were calculated.", "The zone's boundary is listed only where a wave doubles the cell. The softest mode there has 52% of its kinetic energy on S and 48% on Ge. S moves furthest.", "The dispersion's lines are in the reciprocal axes of the conventional cell, and run from Γ up to the wave that doubles the primitive cell. A point with * is interpolated, which is least sure for the lowest branches, and can make a real mode imaginary, or an imaginary one real. At ζ = 0 the longitudinal modes have their shift for that direction.", "The remaining notes are on the crystal's structure and ground state.", "The crystal lies 6 meV per atom above another structure of this formula, a measured one (COD 1528803) in space group I-42d."]}, "run_times": {"this_property": ["r²SCAN+rVV10 single point (18 atoms, 4×4×4 k-mesh): 40 s on 4 vCPUs (AMD EPYC).", "r²SCAN+rVV10 single point, 124 runs: from 9 s (18 atoms, 4×4×4 k-mesh) to 59 s (36 atoms, 32 k-points) on 16 vCPUs, summing to 55 min.", "r²SCAN DFPT permittivity and Born charges with their ground state (18 atoms, 32 k-points, further k-points of its own for the field's response): 17 s on 16 vCPUs (AMD EPYC).", "phonopy, phonon spectrum and thermal properties from given force constants (18 atoms): 4 s on 4 vCPUs (AMD EPYC).", "phonopy, phonon spectrum and thermal properties from given force constants (18 atoms): 28 s on 1 vCPU (Intel Xeon).", "phonopy, phonon density of states from given force constants (18 atoms): 8 s on 1 vCPU (Intel Xeon).", "phonopy, phonon dispersion from given force constants (18 atoms): 1 s on 1 vCPU (Intel Xeon).", "Together these used 15 vCPU-hours."]}}